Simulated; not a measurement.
{"formula": "Cu2RhSn", "space_group": "P4/mmm", "property": "plasma frequency and Fermi velocity", "method": {"name": "r²SCAN", "program": "The DFT code and BoltzTraP2 26.3.1", "known_error": "In our tests on 28 metals, its plasma frequencies missed the measured ones by 13% in the median and were mostly too high, most of all in the magnets Fe and FeSn, at 1.7 and 2.6 times the measured."}, "notes": ["BoltzTraP2 interpolated the bands from 320 irreducible k-points. The sums over the Fermi surface are at 300 K, without spin–orbit coupling. The plasma frequency is Drude's, unscreened. All electrons are taken to have one mean free path λ, which isn't calculated. Correlations that make electrons heavier are left out."], "structure": {"cell": {"a": 3.82, "c": 3.906}, "sites": [["Cu", "2e", 0, 0.5, 0.5], ["Rh", "1a", 0, 0, 0], ["Sn", "1c", 0.5, 0.5, 0]], "relaxed_in": "r²SCAN", "starting_structure": "a calculated one from the Alexandria database"}, "values": {"plasma_frequency_eV": 6.01, "rms_fermi_velocity_1e5_m_per_s": 5.76, "resistivity_times_mean_free_path_1e-16_ohm_m2": 9.74, "lowest_plasma_frequency_eV": 4.49, "highest_plasma_frequency_eV": 6.64, "resistivity_times_mean_free_path_along_best_axis_1e-16_ohm_m2": 8.65, "resistivity_times_mean_free_path_along_worst_axis_1e-16_ohm_m2": 13.0}, "ground_state": {"method": "r²SCAN", "program": "dft", "energy_above_hull_meV_per_atom": 98, "magnetic_order": "none"}, "notes_on_the_results": {"notes": ["The plasma frequency is 6.64 eV in the ab plane and 4.49 along c, with a root mean square of 6.01. On their own k-mesh, these sums have 0.59 states per eV and atom at the Fermi level.", "The resistivity times λ is 8.65 × 10⁻¹⁶ Ω m² in the ab plane and 13.0 along c, with a harmonic mean of 9.74."]}, "run_times": {"this_property": ["r²SCAN single point with band energies, 3 runs (4 atoms, 700 k-points): from 8 s (bands at 320 k-points) to 17 s (bands at 128 k-points) on 4 vCPUs (Intel Xeon), summing to 41 s.", "BoltzTraP2, band interpolation and Boltzmann transport, 2 runs (4 atoms, 3 bands): 8 s (128 irreducible k-points) and 8 s (320 irreducible k-points) on 4 vCPUs (AMD EPYC).", "Together these used 3.8 vCPU-minutes."]}}